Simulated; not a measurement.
{"formula": "Cu1.25Au0.75O", "space_group": "Pn-3m", "property": "random alloy", "of": {"alloy": "(Cu1-xAux)2O", "x": 0.375}, "method": {"name": "r²SCAN on a special quasirandom cell of 120 atoms, at 0 K and without the entropy of mixing; the gap is HSE06's without spin–orbit coupling, self-consistent on one k-point, plus what a dense mesh adds in the end members, and with degenerate band edges averaged", "program": "The DFT code, and icet 4.0 for the arrangement", "known_error": "In our tests on 80 compounds of Cu or Ag, HSE06 missed the measured gap by 0.35 eV on average, and was usually too narrow; in 15 alloys, mostly of tetrahedral semiconductors, its bowing was 0.2 eV off on average."}, "notes": ["The distances are means over each shared site's 2 nearest atoms.", "The formation energy is relative to fcc Cu, fcc Au and O₂ molecules.", "r²SCAN binds monovalent Cu in oxides too weakly against divalent Cu and the metal, by about 0.1 eV for each Cu atom in our test against measurement. So it makes Cu₂O unstable against CuO and Cu, though the real one is stable."], "values": {"band_gap_eV": 1.57, "band_gap_with_spin_orbit_eV": 1.43, "gap_type": "direct", "valence_top_at": "Γ", "conduction_bottom_at": "Γ", "bowing_at_this_x_eV": 0.49, "bowing_with_spin_orbit_eV": 0.32, "end_members_gaps_in_this_structure_eV": {"Cu2O": 2.03, "Au2O": 1.12}, "mixing_energy_meV_per_atom": -7.4, "interaction_parameter_eV_per_shared_site": -0.047, "formation_energy_eV_per_atom": -0.291, "density_g_per_cm3": 9.28, "volume_Å3_per_atom": 14.5, "volume_above_vegards_law_percent": 0.3, "mean_nearest_neighbour_distances_Å": {"Cu–O": 1.85, "Au–O": 2.05}}, "structure": {"origin_choice": 2, "cell": {"a": 4.431}, "sites": [[{"Cu": 0.625, "Au": 0.375}, "4b", 0, 0, 0], ["O", "2a", 0.25, 0.25, 0.25]], "relaxed_in": "r²SCAN", "starting_structure": "one between the relaxed Cu2O and Au2O, both begun in the structure of Cu2O, which is a measured one from the Crystallography Open Database"}, "ground_state": {"method": "r²SCAN", "program": "dft", "energy_above_hull_meV_per_atom": 234}, "notes_on_the_results": {"notes": ["The gap with spin–orbit coupling is HSE06's, less the 0.14 eV that the coupling takes from r²SCAN's gap in this cell.", "By a learned potential, Au2O would distort in this structure and gain 1 meV per atom. Its energy and volume leave that out, while the alloy's cell was free to distort, so the mixing energy may be too low, and the departure from Vegard's law may be the distortion's.", "Among measured and predicted phases the hull is of CuO (C2/c), CuAu2 (I4/mmm) and Au, and lies 241 meV per atom below the end members in this structure, from which the mixing energy is taken.", "The structure is the supercell's average, in Cu2O's symmetry, and the atoms lie up to 0.37 Å from its sites. A learned potential took the relaxation's first steps, and DFT finished it."]}, "run_times": {"this_property": ["r²SCAN single point, 4 runs (6 atoms): from 3 s (432 k-points) to 6 s (160 k-points) on 4 vCPUs (AMD EPYC), summing to 16 s.", "r²SCAN relaxation (6 atoms, 256 k-points, 5 steps): 7 s on 4 vCPUs (AMD EPYC).", "r²SCAN single point with band energies, 3 runs (6 atoms): from 4 s (20 k-points, bands at 1 k-point) to 8 s (250 k-points, bands at 78 k-points) on 4 vCPUs (AMD EPYC), summing to 18 s.", "The learned potential PET-MAD, first guess at the structure, which DFT may not use (6 atoms): 16 s on 4 vCPUs (AMD EPYC).", "r²SCAN single point, 8 runs (6 atoms): from 4 s (108 k-points, light settings) to 7 s (160 k-points) on 4 vCPUs (AMD EPYC), summing to 47 s.", "r²SCAN relaxation, 3 runs (6 atoms): from 6 s (5×5×5 k-mesh, 2 steps) to 8 s (256 k-points, 4 steps) on 4 vCPUs (AMD EPYC), summing to 21 s.", "r²SCAN relaxation (120 atoms, 2×2×2 k-mesh, 4 steps): 2.8 min on 16 vCPUs (AMD EPYC).", "r²SCAN single point with band energies, 3 runs (6 atoms): from 5 s (256 k-points, bands at 3 k-points) to 9 s (256 k-points, bands at 72 k-points) on 4 vCPUs (AMD EPYC), summing to 19 s.", "r²SCAN single point with band energies (120 atoms, 1 k-point, bands at 1 k-point): 28 s on 16 vCPUs (AMD EPYC).", "The learned potential PET-MAD, relaxations of the shaken end members, with the choice of their supercell (120 atoms): 6.3 min on 4 vCPUs (AMD EPYC).", "HSE06 single point with band energies, 2 runs (6 atoms, bands at 1 k-point): 10 s (20 k-points) and 16 s (256 k-points) on 16 vCPUs (AMD EPYC).", "HSE06 single point with band energies, 2 runs (6 atoms, bands at 1 k-point): 12 s (128 k-points) and 12 s (20 k-points) on 16 vCPUs (AMD EPYC).", "icet and the learned potential PET-MAD, search for a special quasirandom structure, and its relaxation to start DFT from (120 atoms): 2.8 min on 4 vCPUs (AMD EPYC).", "r²SCAN+SOC single point with band energies (6 atoms, 20 k-points, bands at 1 k-point): 8 s on 4 vCPUs (AMD EPYC).", "r²SCAN+SOC single point with band energies (6 atoms, 20 k-points, bands at 1 k-point): 8 s on 4 vCPUs (AMD EPYC).", "r²SCAN+SOC single point with band energies (120 atoms, 1 k-point, bands at 1 k-point): 2.4 min on 16 vCPUs (AMD EPYC).", "HSE06 single point with unfolded bands (120 atoms, 1 k-point, bands at 1 k-point): 31 min on 32 vCPUs (AMD EPYC).", "Together these used 19 vCPU-hours.", "Its runs, timed or not, include those on its pure end members."]}}